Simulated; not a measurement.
{"formula": "GdAlCl6", "space_group": "C2", "property": "one free layer's structure and bands, and the energy to peel it off the crystal", "method": {"name": "r²SCAN+rVV10, with HSE06 for the gap that is marked so", "program": "dft", "known_error": "Layers with moments or a Hubbard U are all but untested against measurement, and in our tests of r²SCAN+rVV10 on others its exfoliation energies lay within the wide scatter of measurements for three crystals and 35% under the one measurement for a fourth, the gaps of 11 monolayers were on average a fifth narrower than tunnelling spectra give on a substrate (which itself narrows them), and the ionisation energies of three dichalcogenides were within 0.15 eV of the usual values on a substrate, so that with the narrow gaps their affinities came out 0.4 to 0.6 eV too large, while wide-gap BN's ionisation energy was 1.5 eV too small. Those tests were all without HSE06."}, "notes": ["The layer's values leave out spin–orbit coupling.", "The free layer keeps the order of spins that it has within the crystal, and no other was tried.", "The shortest contact between the crystal's layers is Cl–Cl.", "The layer was relaxed with about 14 Å of vacuum between its images, keeping its symmetry, and wasn't tested for distortions or unstable vibrations. Its cell is converged to about 0.3% by its stress, with any steps made between relaxations in fixed cells.", "The space group and the ground state are the bulk crystal's, as are the sizes of the errors in the later notes, though their warnings about the method hold for the layer too.", "The remaining notes are on the crystal's structure and ground state.", "The gap of a halide in r²SCAN+rVV10 is typically 25 to 35% too narrow, by our tests.", "r²SCAN+rVV10 can choose the wrong magnetic order, or give one to a crystal that really has none."], "caution": "Some of these results are doubtful; see the notes after them.", "structure": {"free_layer": {"layer_group_in_its_standard_setting": "p312", "cell": {"a": 6.478, "b": 6.478, "gamma": 120.0}, "columns": ["element", "x", "y", "height_Å", "moment_within_its_sphere_μB"], "atoms": [["Gd", 0.0, 0.0, 0.0, 6.95], ["Al", 0.6667, 0.3333, 0.0, 0.0], ["Cl", 0.373, 0.0437, -1.378, -0.01], ["Cl", 0.6707, 0.627, -1.378, -0.01], ["Cl", 0.9563, 0.3293, -1.378, -0.01], ["Cl", 0.373, 0.3293, 1.378, -0.01], ["Cl", 0.6707, 0.0437, 1.378, -0.01], ["Cl", 0.9563, 0.627, 1.378, -0.01]], "relaxed_in": "r²SCAN+rVV10"}, "bulk_crystal": {"cell": {"a": 6.464, "b": 11.224, "c": 6.179, "beta": 110.53}, "sites": [["Gd", "2a", 0, 0, 0], ["Al", "2a", 0, 0.6686, 0], ["Cl", "4c", 0.2172, 0.6682, 0.7699], ["Cl", "4c", 0.2222, 0.815, 0.242], ["Cl", "4c", 0.2269, 0.522, 0.2389]], "relaxed_in": "r²SCAN+rVV10", "starting_structure": "a calculated one from the Open Quantum Materials Database"}}, "values": {"exfoliation_energy_meV_per_Å2": 10.6, "exfoliation_energy_meV_per_atom": 48, "layer_band_gap_eV": 4.16, "layer_gap_is_direct": null, "layer_least_direct_gap_within_one_spin_eV": 4.25, "layer_least_direct_gap_at": "M", "layer_band_gap_hse06_eV": 5.88, "layer_ionisation_energy_eV": 8.33, "layer_electron_affinity_eV": 4.17, "layer_magnetic_order": "ferromagnetic", "layer_net_moment_μB_per_formula_unit": 7.0, "layer_thickness_between_outermost_nuclei_Å": 2.76, "layer_strain_when_freed_percent": {"least": 0.0, "greatest": 0.2}, "layer_spacing_in_the_crystal_Å": 5.79, "shortest_contact_between_layers_Å": 3.53}, "ground_state": {"method": "r²SCAN+rVV10", "program": "dft", "energy_above_hull_meV_per_atom": 56, "magnetic_order": "ferromagnetic", "kind_of_order_is_decided_in_this_method": false}, "notes_on_the_results": {"notes": ["The layer's gap comes out indirect, with its valence top at M and its conduction bottom at Γ, but by under 0.1 eV, too little for the method to settle.", "In HSE06, by the DFT code, at the same positions and without spin–orbit coupling, the layer's gap is 5.88 eV. The crystal's gap in HSE06 is 5.58 eV.", "The remaining notes are on the crystal's structure and ground state.", "The magnetic order is undecided, since the lowest states are too close to rank with confidence."]}, "run_times": {"this_property": ["r²SCAN+rVV10 single point, 7 runs (8 atoms, spin-polarised): from 20 s (80 k-points) to 29 s (16 k-points, cell with vacuum) on 4 vCPUs (Intel Xeon), summing to 2.8 min.", "r²SCAN+rVV10 single point, 3 runs (8 atoms, 80 k-points, spin-polarised): 14 to 17 s each on 16 vCPUs (Intel Xeon), summing to 45 s.", "r²SCAN+rVV10 relaxation in a fixed cell, 4 runs (8 atoms, 16 k-points, spin-polarised, cell with vacuum): from 13 s to 30 s (both of those: 4 steps) on 16 vCPUs (Intel Xeon), summing to 74 s.", "r²SCAN+rVV10 single point with band energies, 2 runs (8 atoms, 16 k-points, spin-polarised, cell with vacuum): 17 s (bands at 18 k-points) and 18 s (bands at 14 k-points) on 16 vCPUs (Intel Xeon).", "HSE06 single point with band energies, 2 runs (8 atoms, spin-polarised): 19 s (3×3×3 k-mesh, bands at 5 k-points) and 56 s (12 k-points, bands at 2 k-points, cell with vacuum) on 16 vCPUs (Intel Xeon).", "Together these used 72 vCPU-minutes."]}}